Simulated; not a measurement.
{"formula": "CuNiF5", "space_group": "P-1", "property": "electronic permittivity and Born charges", "method": {"name": "HSE06 perturbation theory, with the ions held, on the structure from r²SCAN+U (U = 2.4 eV on Ni), in its magnetic order", "program": "dft", "known_error": "In our tests of HSE06 on 15 magnetic insulators, beside four in which it gave no value or didn't finish, the electronic permittivity was typically 6% from the measured one, and no crystal's mean error was much over 10%, except in two compounds of Eu, whose values were 20 and 51% too high."}, "notes": ["The indices and the reflectance, at normal incidence, hold well below the gap and above the vibrations, and the polarisability is by Clausius and Mossotti's relation. A single permittivity is a mean over directions, and the single index and the reflectance follow from the mean electronic permittivity. The principal indices are listed lowest first, and the birefringence is their spread.", "Tensors have x along a and y in the plane of a and b, and a Born tensor is that of the atom at its site's listed position, with a row for each direction of the field. An element's sites are numbered in the structure's order.", "The structure's stability wasn't tested in HSE06.", "The remaining notes are on the crystal's structure and ground state.", "In our tests on five chlorides and bromides, the gap in r²SCAN with a U was up to 1.5 eV too narrow. We have tested no fluoride, whose gap may be several eV too narrow.", "r²SCAN+U can choose the wrong magnetic order, or give one to a crystal that really has none."], "caution": "Some of these results are doubtful; see the notes after them.", "structure": {"cell": {"a": 3.788, "b": 4.769, "c": 5.129, "alpha": 92.65, "beta": 102.57, "gamma": 107.26}, "sites": [["Cu", "1a", 0, 0, 0], ["Ni", "1g", 0, 0.5, 0.5], ["F", "1h", 0.5, 0.5, 0.5], ["F", "2i", 0.0967, 0.8545, 0.308], ["F", "2i", 0.2081, 0.7606, 0.853]], "relaxed_in": "r²SCAN+U (U = 2.4 eV on Ni)", "starting_structure": "a calculated one, made by putting other elements into a structure from the Materials Project or the Crystallography Open Database and relaxing it with the learned potential PET-OMat"}, "values": {"electronic_permittivity": 5.42, "refractive_index": 2.33, "principal_refractive_indices": [1.597, 2.114, 3.04], "birefringence": 1.443, "reflectance_below_the_gap": 0.159, "electronic_polarisability_Å3_per_formula_unit": 12.2, "electronic_permittivity_tensor": [[3.33, -0.94, -0.36], [-0.94, 6.16, -2.74], [-0.36, -2.74, 6.77]], "born_charges_e": [{"site": "Cu", "mean": 2.28, "tensor": [[2.18, -0.47, -0.05], [-0.77, 1.86, -0.81], [-0.48, 0.1, 2.79]]}, {"site": "Ni", "mean": 2.19, "tensor": [[2.37, -0.13, -0.22], [0.08, 2.03, 0.07], [0.1, -0.08, 2.18]]}, {"site": "F1", "mean": -1.23, "tensor": [[-1.9, 0.06, 0.06], [0.01, -0.9, 0.03], [-0.15, 0.18, -0.88]]}, {"site": "F2", "mean": -0.83, "tensor": [[-0.35, -0.02, -0.12], [0.05, -0.73, 0.91], [-0.14, 0.44, -1.41]]}, {"site": "F3", "mean": -0.79, "tensor": [[-0.97, 0.3, 0.23], [0.29, -0.76, -0.55], [0.41, -0.53, -0.63]]}]}, "ground_state": {"method": "r²SCAN+U", "program": "dft", "energy_above_hull_meV_per_atom": 102, "magnetic_order": "antiferromagnetic", "kind_of_order_is_decided_in_this_method": false}, "notes_on_the_results": {"notes": ["Those differ slightly, which adds to the error of any difference between the runs, and can by itself fail a check.", "The field's first k-mesh was too coarse, so HSE06's response is from a finer one.", "Where the gap without exact exchange is narrow or closed, as it is here, HSE06's electronic permittivity can be far off.", "The remaining notes are on the crystal's structure and ground state.", "The magnetic order is undecided, since the lowest states are too close to rank with confidence."]}, "run_times": {"this_property": ["HSE06 single point (14 atoms, 60 k-points, spin-polarised): 9.2 min on 16 vCPUs (AMD EPYC).", "HSE06 DFPT permittivity and Born charges with their ground state (14 atoms, 60 k-points, spin-polarised): 34 min on 32 vCPUs (Intel Xeon).", "PBEsol+U single point, 4 runs (14 atoms, spin-polarised): from 9 s (36 k-points, light settings) to 17 s (60 k-points) on 4 vCPUs, summing to 46 s.", "PBEsol+U single point (14 atoms, 240 k-points, spin-polarised): 10 s on 16 vCPUs (AMD EPYC).", "PBEsol+U search for the lowest filling of the orbitals, 2 runs (14 atoms, 16 k-points, spin-polarised, light settings): 14 to 17 s each on 4 vCPUs (Intel Xeon).", "PBEsol+U single point with band energies, 2 runs (14 atoms, 240 k-points, spin-polarised): 10 s (bands at 39 k-points) and 24 s (bands at 372 k-points) on 16 vCPUs (AMD EPYC).", "HSE06 DFPT permittivity and Born charges with their ground state (14 atoms, 200 k-points, further k-points of its own for the field's response, spin-polarised): 87 min on 32 vCPUs (Intel Xeon).", "Together these used 67 vCPU-hours."]}}